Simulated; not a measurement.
{"formula": "C13H13FO4S", "space_group": "P-1", "property": "electric field gradients and quadrupole couplings", "method": {"name": "r²SCAN+rVV10", "program": "dft", "known_error": "In our tests on 74 crystals, 83 quadrupole couplings of various elements lay typically 10% from the measured ones, and within 25% four times in five, though small ones can be far off."}, "notes": ["The gradients are for atoms at rest. Vzz is the tensor's principal value of largest size. A coupling is the size of eQVzz/h, for the isotope's tabulated quadrupole moment Q (Stone, IAEA, INDC(NDS)-0833, 2021). A site's number counts its element's sites in the structure's order.", "Our tests had no ²H. Where water or a CH₃, NH₃ or NH₄ group turns, a measured coupling is an average, and can be far smaller.", "The remaining notes are on the crystal's structure and ground state.", "In a crystal of molecules, the gap in r²SCAN+rVV10 was typically 35 to 45% narrower than by G₀W₀ in our tests."], "caution": "Some of these results are doubtful; see the notes after them.", "structure": {"cell": {"a": 7.678, "b": 8.893, "c": 10.402, "alpha": 73.21, "beta": 78.62, "gamma": 66.27}, "sites": [["C", "2i", -0.003, 0.3764, 0.2874], ["C", "2i", 0.0223, 0.2315, 0.9551], ["C", "2i", 0.0242, 0.2113, 0.5221], ["C", "2i", 0.0545, 0.7315, 0.6009], ["C", "2i", 0.1359, 0.4321, 0.3035], ["C", "2i", 0.1619, 0.2671, 0.5381], ["C", "2i", 0.2126, 0.377, 0.4278], ["C", "2i", 0.2307, 0.5419, 0.2202], ["C", "2i", 0.3528, 0.546, 0.297], ["C", "2i", 0.3984, 0.8237, 0.2233], ["C", "2i", 0.4124, 0.874, 0.7603], ["C", "2i", 0.4668, 0.0746, 0.1764], ["C", "2i", 0.4887, 0.6333, 0.2669], ["H", "2i", 0.0247, 0.8738, 0.3959], ["H", "2i", 0.0467, 0.1608, 0.0589], ["H", "2i", 0.0508, 0.1451, 0.891], ["H", "2i", 0.0678, 0.5866, 0.8061], ["H", "2i", 0.1091, 0.3095, 0.9204], ["H", "2i", 0.2255, 0.2273, 0.6321], ["H", "2i", 0.2602, 0.9359, 0.788], ["H", "2i", 0.3151, 0.1314, 0.2068], ["H", "2i", 0.4377, 0.9048, 0.6506], ["H", "2i", 0.4082, 0.4076, 0.8178], ["H", "2i", 0.4884, 0.1062, 0.0663], ["H", "2i", 0.4306, 0.4024, 0.6467], ["H", "2i", 0.4478, 0.7381, 0.795], ["O", "2i", 0.2373, 0.9038, 0.1909], ["O", "2i", 0.2521, 0.4987, 0.9785], ["O", "2i", 0.3436, 0.4476, 0.4237], ["O", "2i", 0.4741, 0.1086, 0.7789], ["S", "2i", 0.2267, 0.6352, 0.0468], ["F", "2i", 0.1924, 0.7849, 0.6107]], "relaxed_in": "r²SCAN+rVV10", "starting_structure": "a measured one from the Crystallography Open Database"}, "values": {"sites": {"C1": {"Vzz_1e21_V_per_m2": 1.91, "asymmetry": 0.37}, "C2": {"Vzz_1e21_V_per_m2": 2.18, "asymmetry": 0.16}, "C3": {"Vzz_1e21_V_per_m2": 2.12, "asymmetry": 0.24}, "C4": {"Vzz_1e21_V_per_m2": -4.22, "asymmetry": 0.94}, "C5": {"Vzz_1e21_V_per_m2": 1.91, "asymmetry": 0.52}, "C6": {"Vzz_1e21_V_per_m2": 2.46, "asymmetry": 0.2}, "C7": {"Vzz_1e21_V_per_m2": -3.32, "asymmetry": 0.92}, "C8": {"Vzz_1e21_V_per_m2": 1.02, "asymmetry": 0.78}, "C9": {"Vzz_1e21_V_per_m2": -3.4, "asymmetry": 0.5}, "C10": {"Vzz_1e21_V_per_m2": 3.5, "asymmetry": 0.95}, "C11": {"Vzz_1e21_V_per_m2": 0.71, "asymmetry": 0.43}, "C12": {"Vzz_1e21_V_per_m2": 5.21, "asymmetry": 0.14}, "C13": {"Vzz_1e21_V_per_m2": 1.34, "asymmetry": 0.92}, "H1": {"Vzz_1e21_V_per_m2": 2.85, "asymmetry": 0.08, "isotope": "2H", "quadrupole_coupling_size_MHz": 0.197, "highest_NQR_line_MHz": 0.152}, "H2": {"Vzz_1e21_V_per_m2": 2.73, "asymmetry": 0.03, "isotope": "2H", "quadrupole_coupling_size_MHz": 0.189, "highest_NQR_line_MHz": 0.143}, "H3": {"Vzz_1e21_V_per_m2": 2.83, "asymmetry": 0.02, "isotope": "2H", "quadrupole_coupling_size_MHz": 0.195, "highest_NQR_line_MHz": 0.148}, "H4": {"Vzz_1e21_V_per_m2": 2.71, "asymmetry": 0.07, "isotope": "2H", "quadrupole_coupling_size_MHz": 0.187, "highest_NQR_line_MHz": 0.144}, "H5": {"Vzz_1e21_V_per_m2": 2.78, "asymmetry": 0.04, "isotope": "2H", "quadrupole_coupling_size_MHz": 0.192, "highest_NQR_line_MHz": 0.146}, "H6": {"Vzz_1e21_V_per_m2": 2.84, "asymmetry": 0.07, "isotope": "2H", "quadrupole_coupling_size_MHz": 0.196, "highest_NQR_line_MHz": 0.151}, "H7": {"Vzz_1e21_V_per_m2": 2.83, "asymmetry": 0.02, "isotope": "2H", "quadrupole_coupling_size_MHz": 0.196, "highest_NQR_line_MHz": 0.148}, "H8": {"Vzz_1e21_V_per_m2": 2.69, "asymmetry": 0.07, "isotope": "2H", "quadrupole_coupling_size_MHz": 0.186, "highest_NQR_line_MHz": 0.143}, "H9": {"Vzz_1e21_V_per_m2": 2.81, "asymmetry": 0.02, "isotope": "2H", "quadrupole_coupling_size_MHz": 0.194, "highest_NQR_line_MHz": 0.147}, "H10": {"Vzz_1e21_V_per_m2": 2.39, "asymmetry": 0.04, "isotope": "2H", "quadrupole_coupling_size_MHz": 0.165, "highest_NQR_line_MHz": 0.125}, "H11": {"Vzz_1e21_V_per_m2": 2.72, "asymmetry": 0.08, "isotope": "2H", "quadrupole_coupling_size_MHz": 0.188, "highest_NQR_line_MHz": 0.145}, "H12": {"Vzz_1e21_V_per_m2": 2.71, "asymmetry": 0.07, "isotope": "2H", "quadrupole_coupling_size_MHz": 0.187, "highest_NQR_line_MHz": 0.143}, "H13": {"Vzz_1e21_V_per_m2": 2.82, "asymmetry": 0.01, "isotope": "2H", "quadrupole_coupling_size_MHz": 0.195, "highest_NQR_line_MHz": 0.147}, "O1": {"Vzz_1e21_V_per_m2": -14.8, "asymmetry": 0.0, "Vzz_axis": "at 89° to its shortest bond (to C)", "isotope": "17O", "quadrupole_coupling_size_MHz": 9.14, "highest_NQR_line_MHz": 2.74}, "O2": {"Vzz_1e21_V_per_m2": 16.5, "asymmetry": 0.26, "Vzz_axis": "towards a neighbouring S", "isotope": "17O", "quadrupole_coupling_size_MHz": 10.2, "highest_NQR_line_MHz": 3.03}, "O3": {"Vzz_1e21_V_per_m2": 14.1, "asymmetry": 0.34, "Vzz_axis": "at 36° to its shortest bond (to C)", "isotope": "17O", "quadrupole_coupling_size_MHz": 8.72, "highest_NQR_line_MHz": 2.56}, "O4": {"Vzz_1e21_V_per_m2": 15.1, "asymmetry": 0.35, "Vzz_axis": "at 32° to its shortest bond (to C)", "isotope": "17O", "quadrupole_coupling_size_MHz": 9.35, "highest_NQR_line_MHz": 2.74}, "S": {"Vzz_1e21_V_per_m2": -20.4, "asymmetry": 0.23, "isotope": "33S", "quadrupole_coupling_size_MHz": 34.2, "highest_NQR_line_MHz": 17.3}, "F": {"Vzz_1e21_V_per_m2": 27.4, "asymmetry": 0.16}}}, "ground_state": {"method": "r²SCAN+rVV10", "program": "dft", "energy_above_hull_meV_per_atom": 243, "magnetic_order": "none"}, "notes_on_the_results": {"notes": ["By Löwdin's projections, O1's p orbital along the axis of Vzz holds 1.81 electrons, and the two across it 1.48 each on average; O2's p orbital along the axis of Vzz holds 1.37 electrons, and the two across it 1.81 each on average; O4's p orbital along the axis of Vzz holds 1.28 electrons, and the two across it 1.71 each on average. These counts move charge from anions to cations, so they compare only between sites with like neighbours, and to about 0.03 electron. In our tests such counts followed large changes of a gradient, but not always those of about 10%.", "Where the asymmetry is near 1, Vzz's sign and axis say little.", "The remaining notes are on the crystal's structure and ground state.", "Its volume ends 6% smaller than in the measured structure from which it began. The calculation leaves out thermal and zero-point expansion."]}, "run_times": {"this_property": ["r²SCAN+rVV10 single point with electric field gradients (64 atoms, 75 k-points): 34 s on 16 vCPUs (Intel Xeon).", "r²SCAN+rVV10 single point (64 atoms, 75 k-points): 1.8 min on 16 vCPUs (Intel Xeon).", "Together these used 37 vCPU-minutes."]}}